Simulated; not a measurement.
{"formula": "C10H16N4O8P2", "space_group": "P-1", "property": "electric field gradients and quadrupole couplings", "method": {"name": "r²SCAN+rVV10", "program": "dft", "known_error": "In our tests on 74 crystals, 83 quadrupole couplings of various elements lay typically 10% from the measured ones, and within 25% four times in five, though small ones can be far off."}, "notes": ["The gradients are for atoms at rest. Vzz is the tensor's principal value of largest size. A coupling is the size of eQVzz/h, for the isotope's tabulated quadrupole moment Q (Stone, IAEA, INDC(NDS)-0833, 2021). A site's number counts its element's sites in the structure's order.", "Our tests had no ²H, and no ¹⁴N in a molecule. Where water or a CH₃, NH₃ or NH₄ group turns, a measured coupling is an average, and can be far smaller.", "The remaining notes are on the crystal's structure and ground state.", "In a crystal of molecules, the gap in r²SCAN+rVV10 was typically 35 to 45% narrower than by G₀W₀ in our tests."], "caution": "Some of these results are doubtful; see the notes after them.", "values": {"sites": {"C1": {"Vzz_1e21_V_per_m2": 2.28, "asymmetry": 0.63}, "C2": {"Vzz_1e21_V_per_m2": 3.0, "asymmetry": 0.15}, "C3": {"Vzz_1e21_V_per_m2": 3.12, "asymmetry": 0.24}, "C4": {"Vzz_1e21_V_per_m2": -2.33, "asymmetry": 0.05}, "C5": {"Vzz_1e21_V_per_m2": 2.84, "asymmetry": 0.63}, "C6": {"Vzz_1e21_V_per_m2": 3.78, "asymmetry": 0.2}, "C7": {"Vzz_1e21_V_per_m2": 3.07, "asymmetry": 0.31}, "C8": {"Vzz_1e21_V_per_m2": -3.0, "asymmetry": 0.41}, "C9": {"Vzz_1e21_V_per_m2": 2.74, "asymmetry": 0.82}, "C10": {"Vzz_1e21_V_per_m2": -2.66, "asymmetry": 0.42}, "H1": {"Vzz_1e21_V_per_m2": 2.8, "asymmetry": 0.07, "isotope": "2H", "quadrupole_coupling_size_MHz": 0.193, "highest_NQR_line_MHz": 0.148}, "H2": {"Vzz_1e21_V_per_m2": 2.3, "asymmetry": 0.14, "isotope": "2H", "quadrupole_coupling_size_MHz": 0.159, "highest_NQR_line_MHz": 0.125}, "H3": {"Vzz_1e21_V_per_m2": 2.85, "asymmetry": 0.08, "isotope": "2H", "quadrupole_coupling_size_MHz": 0.197, "highest_NQR_line_MHz": 0.152}, "H4": {"Vzz_1e21_V_per_m2": 2.7, "asymmetry": 0.09, "isotope": "2H", "quadrupole_coupling_size_MHz": 0.187, "highest_NQR_line_MHz": 0.144}, "H5": {"Vzz_1e21_V_per_m2": 2.77, "asymmetry": 0.07, "isotope": "2H", "quadrupole_coupling_size_MHz": 0.192, "highest_NQR_line_MHz": 0.147}, "H6": {"Vzz_1e21_V_per_m2": 2.76, "asymmetry": 0.13, "isotope": "2H", "quadrupole_coupling_size_MHz": 0.191, "highest_NQR_line_MHz": 0.149}, "H7": {"Vzz_1e21_V_per_m2": 2.79, "asymmetry": 0.12, "isotope": "2H", "quadrupole_coupling_size_MHz": 0.192, "highest_NQR_line_MHz": 0.15}, "H8": {"Vzz_1e21_V_per_m2": 2.78, "asymmetry": 0.06, "isotope": "2H", "quadrupole_coupling_size_MHz": 0.192, "highest_NQR_line_MHz": 0.147}, "H9": {"Vzz_1e21_V_per_m2": 2.75, "asymmetry": 0.04, "isotope": "2H", "quadrupole_coupling_size_MHz": 0.19, "highest_NQR_line_MHz": 0.144}, "H10": {"Vzz_1e21_V_per_m2": 2.29, "asymmetry": 0.05, "isotope": "2H", "quadrupole_coupling_size_MHz": 0.158, "highest_NQR_line_MHz": 0.121}, "H11": {"Vzz_1e21_V_per_m2": 2.66, "asymmetry": 0.11, "isotope": "2H", "quadrupole_coupling_size_MHz": 0.184, "highest_NQR_line_MHz": 0.143}, "H12": {"Vzz_1e21_V_per_m2": 3.54, "asymmetry": 0.18, "isotope": "2H", "quadrupole_coupling_size_MHz": 0.245, "highest_NQR_line_MHz": 0.195}, "H13": {"Vzz_1e21_V_per_m2": 1.71, "asymmetry": 0.07, "isotope": "2H", "quadrupole_coupling_size_MHz": 0.118, "highest_NQR_line_MHz": 0.091}, "H14": {"Vzz_1e21_V_per_m2": 2.38, "asymmetry": 0.16, "isotope": "2H", "quadrupole_coupling_size_MHz": 0.165, "highest_NQR_line_MHz": 0.13}, "H15": {"Vzz_1e21_V_per_m2": 2.21, "asymmetry": 0.13, "isotope": "2H", "quadrupole_coupling_size_MHz": 0.152, "highest_NQR_line_MHz": 0.119}, "H16": {"Vzz_1e21_V_per_m2": 3.05, "asymmetry": 0.21, "isotope": "2H", "quadrupole_coupling_size_MHz": 0.211, "highest_NQR_line_MHz": 0.169}, "P1": {"Vzz_1e21_V_per_m2": -3.5, "asymmetry": 0.47}, "P2": {"Vzz_1e21_V_per_m2": -3.87, "asymmetry": 0.67}, "O1": {"Vzz_1e21_V_per_m2": 8.36, "asymmetry": 0.42, "isotope": "17O", "quadrupole_coupling_size_MHz": 5.18, "highest_NQR_line_MHz": 1.5}, "O2": {"Vzz_1e21_V_per_m2": 11.8, "asymmetry": 0.66, "isotope": "17O", "quadrupole_coupling_size_MHz": 7.3, "highest_NQR_line_MHz": 2.04}, "O3": {"Vzz_1e21_V_per_m2": 11.6, "asymmetry": 0.86, "isotope": "17O", "quadrupole_coupling_size_MHz": 7.19, "highest_NQR_line_MHz": 1.95}, "O4": {"Vzz_1e21_V_per_m2": 7.92, "asymmetry": 0.27, "isotope": "17O", "quadrupole_coupling_size_MHz": 4.9, "highest_NQR_line_MHz": 1.45}, "O5": {"Vzz_1e21_V_per_m2": 11.6, "asymmetry": 0.77, "isotope": "17O", "quadrupole_coupling_size_MHz": 7.2, "highest_NQR_line_MHz": 1.98}, "O6": {"Vzz_1e21_V_per_m2": 8.42, "asymmetry": 0.1, "isotope": "17O", "quadrupole_coupling_size_MHz": 5.21, "highest_NQR_line_MHz": 1.56}, "O7": {"Vzz_1e21_V_per_m2": 8.37, "asymmetry": 0.24, "isotope": "17O", "quadrupole_coupling_size_MHz": 5.18, "highest_NQR_line_MHz": 1.54}, "O8": {"Vzz_1e21_V_per_m2": 11.2, "asymmetry": 0.79, "isotope": "17O", "quadrupole_coupling_size_MHz": 6.93, "highest_NQR_line_MHz": 1.9}, "N1": {"Vzz_1e21_V_per_m2": -9.39, "asymmetry": 0.17, "Vzz_axis": "at 59° to its shortest bond (to C)", "isotope": "14N", "quadrupole_coupling_size_MHz": 4.64, "highest_NQR_line_MHz": 3.68}, "N2": {"Vzz_1e21_V_per_m2": 2.05, "asymmetry": 0.1, "Vzz_axis": "at 89° to the line to its nearest atom, an H", "isotope": "14N", "quadrupole_coupling_size_MHz": 1.01, "highest_NQR_line_MHz": 0.786}, "N3": {"Vzz_1e21_V_per_m2": 3.26, "asymmetry": 0.46, "Vzz_axis": "towards a neighbouring C", "isotope": "14N", "quadrupole_coupling_size_MHz": 1.61, "highest_NQR_line_MHz": 1.39}, "N4": {"Vzz_1e21_V_per_m2": -7.9, "asymmetry": 0.36, "Vzz_axis": "at 90° to the line to its nearest atom, an H", "isotope": "14N", "quadrupole_coupling_size_MHz": 3.91, "highest_NQR_line_MHz": 3.28}}}, "structure": {"cell": {"a": 8.599, "b": 8.517, "c": 10.225, "alpha": 73.33, "beta": 84.77, "gamma": 85.35}, "sites": [["C", "2i", 0, 0.3, 0.2995], ["C", "2i", 0.0915, 0.5739, 0.6639], ["C", "2i", 0.094, 0.1736, 0.5361], ["C", "2i", 0.1013, 0.1883, 0.3965], ["C", "2i", 0.1033, 0.636, 0.91], ["C", "2i", 0.1926, 0.4774, 0.7555], ["C", "2i", 0.1895, 0.0592, 0.6204], ["C", "2i", 0.2004, 0.5115, 0.8793], ["C", "2i", 0.2966, 0.9539, 0.5683], ["C", "2i", 0.3007, 0.9735, 0.427], ["H", "2i", 0.0105, 0.2509, 0.5787], ["H", "2i", 0.0411, 0.1187, 0.9097], ["H", "2i", 0.0856, 0.5521, 0.5655], ["H", "2i", 0.1071, 0.6639, 1.0069], ["H", "2i", 0.1832, 0.0489, 0.7287], ["H", "2i", 0.182, 0.7155, 0.2437], ["H", "2i", 0.2169, 0.0972, 0.2466], ["H", "2i", 0.2658, 0.3789, 0.7313], ["H", "2i", 0.2949, 0.2967, 0.0097], ["H", "2i", 0.3256, 0.4661, 0.055], ["H", "2i", 0.3776, 0.9005, 0.3746], ["H", "2i", 0.3808, 0.8319, 0.7512], ["H", "2i", 0.4266, 0.4297, 0.9154], ["H", "2i", 0.4735, 0.9145, 0.9265], ["H", "2i", 0.4633, 0.3562, 0.5733], ["H", "2i", 0.4666, 0.7618, 0.615], ["P", "2i", 0.2478, 0.986, 0.0226], ["P", "2i", 0.3778, 0.5444, 0.3184], ["O", "2i", 0.1331, 0.87, 0.1146], ["O", "2i", 0.1576, 0.125, 0.9155], ["O", "2i", 0.205, 0.6229, 0.3265], ["O", "2i", 0.3459, 0.0704, 0.0954], ["O", "2i", 0.3593, 0.8892, 0.9373], ["O", "2i", 0.3902, 0.3911, 0.4363], ["O", "2i", 0.4156, 0.5214, 0.1772], ["O", "2i", 0.4884, 0.6765, 0.3348], ["N", "2i", 0.0033, 0.7281, 0.8229], ["N", "2i", 0.2054, 0.0867, 0.3499], ["N", "2i", 0.315, 0.4203, 0.9718], ["N", "2i", 0.3899, 0.8408, 0.6502]], "relaxed_in": "r²SCAN+rVV10", "starting_structure": "a measured one from the Crystallography Open Database"}, "ground_state": {"method": "r²SCAN+rVV10", "program": "dft", "energy_above_hull_meV_per_atom": 142, "magnetic_order": "none"}, "notes_on_the_results": {"notes": ["By Löwdin's projections, N1's p orbital along the axis of Vzz holds 1.62 electrons, and the two across it 1.15 each on average; N3's p orbital along the axis of Vzz holds 1.25 electrons, and the two across it 1.43 each on average; N4's p orbital along the axis of Vzz holds 1.67 electrons, and the two across it 1.29 each on average. These counts move charge from anions to cations, so they compare only between sites with like neighbours, and to about 0.03 electron. In our tests such counts followed large changes of a gradient, but not always those of about 10%.", "Where the asymmetry is near 1, Vzz's sign and axis say little."]}, "run_times": {"this_property": ["r²SCAN+rVV10 single point with electric field gradients (80 atoms, 72 k-points): 56 s on 16 vCPUs (Intel Xeon).", "r²SCAN+rVV10 single point (80 atoms, 72 k-points): 1.8 min on 16 vCPUs (Intel Xeon).", "Together these used 44 vCPU-minutes."]}}